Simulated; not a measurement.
{"defect": "a vacancy of O", "passivant": "Cl", "place": "0.4 Å into the amorphous HfSiO₄ from interface 1, the upper (001) face of Si under HfSiO₄", "stack": "HfSiO₄ on Si(001)", "series": ["the passivants of one O vacancy (at O110, a vacancy of O) in a stack of HfSiO₄ on Si(001), by the passivant"], "model": "The clean cell has 234 atoms and is 10.9 × 10.9 Å in the plane. It repeats 17 Å of Si and 16 Å of amorphous HfSiO₄, with no vacuum. The cell is a periodic stack of 17 Å of Si(001), at its own r²SCAN lattice in the plane, and 16 Å of amorphous HfSiO₄, of about 5.5 g/cm³. The channel's two faces have 24 Si–O and 4 Si–H bonds, and 2 Si–Si between their own atoms. The film has just enough oxygen to close every shell. The learned potentials NEP89 and PET-MAD melted the film and cooled it over about 160 ps, with restraints that kept the faces' chosen bonds, the layers and a small dipole, and kept it from crystallising. It was chosen from several such quenches for a clean gap and a weak field in the channel, in r²SCAN. r²SCAN made and undid 24 defects in it, to let it settle, and relaxed its atoms and its period. A real interface has many local structures, and this is only one model.", "method": "Plane-wave PAW DFT in our DFT code, with waves that fade out about a cutoff of 510 eV and end at 561, the one k-point (¼, ¼, ¼) and 0.01 eV of Gaussian smearing. The meta-GGA r²SCAN and the screened hybrid HSE06 each relaxed all the atoms, at a fixed lattice. The learned potential PET-MAD, which knows no charge, relaxed 42 starts of the bare defect and 46 with the passivant, and proposed their forms. Rough neutral single points, and then the relaxed states' orbitals, suggested which charges could be stable with the Fermi level between about -1.6 and 2.7 eV on HSE06's scale below. No charge past ±4 was tried, nor past ±2 in a cell that differs from the clean one only by an O atom or an added H. r²SCAN relaxed the likeliest forms, and any that were built by rule, with the charge +2, +1 or 0 when bare and +1, 0, −1 or −3 with the passivant. In each charge that the bare defect or the passivated one held, it also relaxed any new form among the lowest two that another learned potential found from those forms and 32 or more distortions. For the bare and the passivated defect that search had two rounds, whose starts and forms are counted together, repeats included. The second had more and other distortions, and handed up to twice as many forms to r²SCAN. HSE06 relaxed the lowest of them, and further starts. Each charge's lowest state was then solved again with a free spin and a search for lower electronic states. A charge counts only if it stays at the defect, and its periodic images are removed by this study's own solution of Komsa and Pasquarello's model for layered dielectrics. The single points are only of the charges that HSE06 holds. So small a cell can't show a shallow level. A layer's band edges are calculated apart, in the same functional on a k-mesh, and lined up by the potential at its inner atoms. They are the bulk material's, and lack a thin layer's confinement, though a monolayer's are those of the lone sheet. A crystal's have r²SCAN's shift from spin–orbit coupling, which nothing else has, and a glass's lie in the tails of its bands. No energy has vibrations or temperature.", "known_errors": "Against 10 measured activation energies of H₂'s reaction with dangling bonds and of the H's loss, with zero-point terms, HSE06 was 0.35 eV off on average (16% of their size). That missed our marks, but beat predicting no change between like cases. The others' mean misses were: HISS 0.36 eV (17%), r²SCAN 0.39 eV (18%). At the Si and Ge of a channel, its barriers counted from H₂ in the gas were on average 0.33 eV too low (21%), and its energies to free an H atom 0.48 eV too high (18%). Some of the measured barriers count from H₂ dissolved in the oxide, which could move that first error by 0.1 eV (6%) either way. Those are all in Si, SiGe, SiC or SiO₂, and no other material's, passivant's or step's energy was checked. r²SCAN's anharmonic X–H stretches were on average 2.6% from 12 measured ones, some of them on free surfaces. That failed our check, as it did no better between like cases than predicting no change. Against 10 measured levels of dangling bonds at Si and SiC under SiO₂, HSE06 was 0.58 eV off on average (28% of the gap). That failed our check, as it did no better between like cases than predicting no change. On Si its +1/0 levels were on average 0.31 eV too low (28%), and its 0/−1 levels 0.13 eV too high (12%). On SiC those of a C adatom over a second-layer C, which may not be the measured centre, were 2.01 eV too high (62%). Against 46 measured levels of main-group defects in bulk crystals, placed in the middle of such stacks' channels, HSE06 gave a value for 43, and was 0.13 eV off on average (7% of the gap). That missed our marks, but beat predicting no change between like cases. Against 24 measured levels of transition metals placed likewise, HSE06 was 0.18 eV off on average (13% of the gap). That passed our check. Against 9 measured levels in insulators, which are less surely assigned, HSE06 gave a value for 7, and was 0.54 eV off on average (8% of the insulator's calculated gap), mostly too low. That missed our marks, but beat predicting no change between like cases. Against 36 measured valence offsets at insulators, HSE06 was 0.73 eV off on average (36% of their size), mostly too low. That missed our marks, but beat predicting no change between like cases. HSE06's isotropic hyperfine couplings were a median of 22% from 9 measured ones. That missed our marks, but beat predicting no change between like cases. A 4×4 k-mesh moved r²SCAN's formation energies of seven defects by up to 0.03 eV (about 1%) in a stack on Si that is 12 Å wide, and a Si vacancy's by 0.18 eV (about 5%) in one of 11 Å. The search for forms had one round unless the method says two, and it can miss a lower one, above all in a glass. After one round, a harder search put some charge over 0.1 eV lower in r²SCAN in 18 of 70 random defects, by 0.55 eV on average (19% of those formation energies) and up to 1.3. After two, a third round did so in 8 of 50 others, by 0.47 eV on average (23% of those formation energies) and up to 1.0. A state with fewer than two unpaired electrons had our DFT code's light search for lower electronic states, and its standard one lowered none of 180 such states. In 139 defects, VASP's r²SCAN levels on the same structures differed by 0.02 eV on average (0.8% of the first layer's HSE06 gap). In 73 cases drawn at random, a wider search from another seed found a passivated form over 0.1 eV lower in r²SCAN for 21, by up to 3.44 eV (74% of its binding energy). In 69 cases, VASP's r²SCAN binding energy on the same structures differed by 0.03 eV on average (0.5%).", "notes": ["Bare: No vacancy was annealed. An ionic glass can close up around an ionised one, so charge +2 may reach lower forms, which would raise its levels. In two bulk cells of amorphous IGZO, anneals gained 0.5 to 0.9 eV, though much of that may have been the glass's own ageing.", "Bare: The defect may have further levels in its own layer's wider gap, since a charge whose orbital lies in the bands of Si can't be kept on it here.", "Bare: At a level outside the gap of Si, one of the two charges would in time give its carrier to those bands. It stays at the defect here, since this thin cell's gap is wider or its own atoms hold it.", "With the passivant: None of the other charges that were tried gave HSE06 a deep level in that range. This cell can't show a shallow level.", "With the passivant: The defect may have further levels in its own layer's wider gap, since a charge whose orbital lies in the bands of Si can't be kept on it here."], "conventions": "Edges, levels and orbitals count from each functional's own valence edge of Si, where that layer comes nearest to the bare defect. A built-in field makes that edge vary with depth, which moves any energy that changes the charge. A binding energy is what it takes to remove the passivant, and a reaction energy is negative where passivation gives energy off. An energy at an edge or at mid-gap has the Fermi level there in Si, and each defect in its lowest held charge. Atoms keep their numbers in the clean stack, added ones follow those, and z runs across the layers. Each near atom is at its periodic image nearest the defect, so a bond may cross the cell's edge. An IAO charge is an atom's charge in our DFT code's intrinsic atomic orbitals.", "band_edges_eV": {"HSE06": {"Si": {"valence": 0.0, "conduction": 1.13}, "amorphous HfSiO₄": {"valence": -2.77, "conduction": 3.13}}, "HISS": {"Si": {"valence": 0.0, "conduction": 1.41}, "amorphous HfSiO₄": {"valence": -3.17, "conduction": 3.57}}, "TASK": {"Si": {"valence": 0.0, "conduction": 1.0}, "amorphous HfSiO₄": {"valence": -2.51, "conduction": 3.2}}, "r²SCAN": {"Si": {"valence": 0.0, "conduction": 0.76}, "amorphous HfSiO₄": {"valence": -2.22, "conduction": 2.53}}, "G₀W₀ from HSE06, in the bulk crystal, on HSE06's scale, with no like correction to the defect's levels": {"known_error": "G₀W₀'s edges aren't shown to be better than the hybrids'. It has no vertex terms or vibrations, its gap of Si is 1.41 eV, or 26% over the 1.12 measured at room temperature, and a start from r²SCAN made seven crystals' gaps 6 to 15% narrower.", "Si": {"valence": -0.55, "conduction": 0.86}}}, "binding_energy_eV": {"against a free Cl atom": {"with both in charge +1": {"HSE06": 3.11, "HISS": 3.19}, "at the valence edge": {"HSE06": 3.08, "HISS": 3.08, "r²SCAN": 3.02}, "at mid-gap": {"HSE06": 2.51, "HISS": 2.63, "r²SCAN": 2.65}, "at the conduction edge": {"HSE06": 1.95, "HISS": 1.93, "r²SCAN": 2.27}}}, "reaction_energy_at_mid-gap_eV": {"exchanging atoms with Cl₂ molecules": {"HSE06": -1.21, "HISS": -1.43, "r²SCAN": -1.35}, "from HCl, giving off 1/2 H₂": {"HSE06": -0.23, "HISS": -0.41, "r²SCAN": -0.38}}, "effect on the gap of Si": {"bare, it is neutral across the gap; with the passivant, it has the charge +1 across the gap, as a fixed charge or an ionised donor": ["HSE06", "r²SCAN"], "bare, it has a deep level in the gap; with the passivant, it has the charge +1 across the gap, as a fixed charge or an ionised donor": ["HISS"]}, "lowest_held_charges_as_the_Fermi_level_rises_through_that_gap": {"bare": {"HSE06": ["0"], "HISS": ["+2", "+1", "0"], "TASK": ["0"], "r²SCAN": ["0"]}, "passivated": {"HSE06": ["+1"], "HISS": ["+1"], "r²SCAN": ["+1"]}}, "charge_transition_levels_eV": {"bare": {"+2/+1, which are never the lowest together in HSE06": {"HSE06": -0.03, "HISS": 0.1, "TASK": -0.41}, "+2/0": {"HSE06": -0.04, "HISS": 0.13, "TASK": -0.4, "r²SCAN": -0.31}, "+1/0, which are never the lowest together in HSE06": {"HSE06": -0.04, "HISS": 0.15, "TASK": -0.4}}, "passivated": "No deep level was found."}, "agreement_of_the_functionals": {"spread_of_the_binding_energy_at_mid-gap": "0.14 eV, or 6% of HSE06's binding energy", "all_give_the_reaction_with_the_elements_one_sign": true, "all_give_one_effect_on_the_gap": false}, "bare_at_mid-gap_in_HSE06": [{"charge": "0", "net_spin_moment_mu_B": 0, "atoms": [{"atom": "Si99", "bonds_angstrom": {"O106": 1.671, "Si89": 2.358, "Si96": 2.365, "Hf178": 2.792}, "bond_angles_degrees": [101.0, 102.2, 105.8, 108.1, 115.6, 122.4], "iao_charge": 0.31, "iao_charge_in_the_clean_stack": 1.07}, {"atom": "Hf178", "bonds_angstrom": {"O203": 1.926, "O111": 1.942, "O170": 2.138, "O171": 2.188, "O192": 2.765, "Si99": 2.792}, "iao_charge": 1.48, "iao_charge_in_the_clean_stack": 1.65}, {"atom": "O111", "bonds_angstrom": {"Si100": 1.616, "Hf178": 1.942}, "bond_angles_degrees": [178.4], "iao_charge": -0.81, "iao_charge_in_the_clean_stack": -0.84}, {"atom": "Hf196", "bonds_angstrom": {"O192": 1.93, "O209": 1.951, "O147": 2.075, "O220": 2.126, "O133": 2.216, "O105": 2.516}, "iao_charge": 1.65, "iao_charge_in_the_clean_stack": 1.66}], "distances_across_the_defect_angstrom": {"Si99–Hf178": 2.79}, "new_bonds_angstrom": {"Si99–Hf178": 2.79}, "broken_bonds_angstrom": {"O111–Hf196": 3.31}, "largest_move_of_a_host_atom_angstrom": {"within 5 Å": 0.78, "beyond": 0.3}, "included_correction_for_periodic_images_eV": -0.03}], "passivated_in_HSE06": [{"charge": "+1", "net_spin_moment_mu_B": 0, "atoms": [{"atom": "Cl235", "bonds_angstrom": {"Si99": 2.19, "Hf178": 2.488}, "bond_angles_degrees": [123.0], "iao_charge": -0.16}], "new_bonds_angstrom": {"Si99–Cl235": 2.19, "Hf178–Cl235": 2.49}, "largest_move_of_a_host_atom_angstrom": {"within 5 Å": 0.35, "beyond": 0.18}, "included_correction_for_periodic_images_eV": 0.04, "near_atoms_angstrom": {"Cl235": [0.0, 0.0, 0.0], "Si99": [-1.57, -0.61, -1.4], "Hf178": [-0.37, 1.66, 1.81], "O111": [1.02, 2.57, 0.61], "O171": [-2.01, 0.31, 2.22], "O106": [-2.56, -1.58, -0.56], "Si89": [0.06, -1.81, -2.47], "O203": [0.96, 0.76, 2.83], "O109": [1.33, -2.75, 0.59], "Si100": [1.73, 2.84, -0.86], "O227": [-1.08, -2.34, 2.4], "Si98": [0.99, -3.32, -0.88], "Si92": [2.84, 1.14, -2.14], "Si96": [-2.78, 1.14, -2.26], "Si162": [-2.13, -1.2, 2.95], "Si84": [1.47, -0.25, -3.54], "Si127": [2.58, 0.78, 3.1]}}], "higher_forms_with_the_passivant": {"charge +1": {"HSE06": [{"eV_higher": 0.06, "net_spin_moment_mu_B": 0, "new_bonds_angstrom": {"Si93–O106": 1.66, "Si99–Si102": 2.41, "Si99–Cl235": 2.2, "Hf178–Cl235": 2.51}, "broken_bonds_angstrom": {"Si93–Si102": 2.97, "Si99–O106": 3.33, "O111–Hf196": 3.35}}], "r²SCAN": [{"eV_higher": 0.18, "net_spin_moment_mu_B": 0, "new_bonds_angstrom": {"Si93–O106": 1.66, "Si99–Si102": 2.41, "Si99–Cl235": 2.2, "Hf178–Cl235": 2.5}, "broken_bonds_angstrom": {"Si93–Si102": 2.97, "Si99–O106": 3.35, "O111–Hf196": 3.28}}, {"eV_higher": 1.15, "net_spin_moment_mu_B": 0, "new_bonds_angstrom": {"Si92–O111": 1.64, "Si99–Cl235": 2.19, "Si100–Hf178": 2.9, "Hf178–Cl235": 2.48}, "broken_bonds_angstrom": {"Si92–Si100": 3.16, "O111–Hf178": 3.74, "O111–Hf196": 4.13}}, {"eV_higher": 1.42, "net_spin_moment_mu_B": 0, "new_bonds_angstrom": {"Si89–O106": 1.66, "Si99–Si102": 2.41, "Si99–Cl235": 2.22, "Hf178–Cl235": 2.52}, "broken_bonds_angstrom": {"Si89–Si99": 2.99, "Si102–O106": 3.33, "O111–Hf196": 3.28}}]}}, "charges_tried_and_not_held_with_the_passivant": {"HSE06": {"0": "an electron lay in the stack's own empty states, wholly or in part"}, "r²SCAN": {"0": "an electron lay in the stack's own empty states, wholly or in part", "−1": "an electron lay in the stack's own empty states, wholly or in part", "−3": "an electron lay in the stack's own empty states, wholly or in part"}}, "run_times": ["r²SCAN relaxation in our DFT code, 16 runs (233 to 234 atoms): 97 to 562 s each on 16 vCPUs (AMD EPYC, Intel Xeon).", "search of the defect's forms with the learned potential PET-MAD, 4 runs (233 to 234 atoms): 163 to 486 s each on 16 vCPUs (AMD EPYC, Intel Xeon).", "r²SCAN single point with a search for lower states in our DFT code, 3 runs (233 to 234 atoms): 191 to 498 s each on 16 vCPUs (AMD EPYC).", "r²SCAN rough single points on the proposed forms in our DFT code, 8 runs (233 to 234 atoms): 64 to 223 s each on 16 vCPUs (AMD EPYC, AMD EPYC 9755, Intel Xeon Platinum 8375C).", "relaxations with a learned potential, and not DFT, 6 runs (233 to 234 atoms): 3 to 11 s each on one shared H100.", "HSE06 relaxation in our DFT code, 3 runs (233 to 234 atoms): 419 to 582 s each on 16 vCPUs (AMD EPYC).", "HSE06 single point with a search for lower states in our DFT code (234 atoms): 46 s on one H200.", "HSE06 relaxation in our DFT code, 7 runs (233 to 234 atoms): 19 to 51 s each on one H100.", "HSE06 single point with a search for lower states in our DFT code, 4 runs (233 to 234 atoms): 49 to 51 s each on one H100.", "HISS single point with a search for lower states in our DFT code, 2 runs (233 atoms): 65 to 69 s each on one H200.", "HISS single point with a search for lower states in our DFT code, 3 runs (233 to 234 atoms): 67 to 94 s each on one H100.", "TASK single point with a search for lower states in our DFT code, 4 runs (233 to 234 atoms): 209 to 313 s each on 16 vCPUs (AMD EPYC).", "r²SCAN relaxation in our DFT code, 16 runs (234 atoms): 13 to 25 s each on one H100.", "r²SCAN single point with a search for lower states in our DFT code (234 atoms): 15 s on one H100."]}